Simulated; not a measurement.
{"series": "added HX (6.7 per nm², or 3/2 for each (1×1) cell of the unreconstructed face), on bare GaAs(110)", "what_changes": "the halogen X", "about": "These values are gathered from the members' own records, and the series may have further members that aren't given here. A pair of members is compared in the methods that have both. The methods disagree on it if two put it in opposite orders, each by more than any stated margin, and it's otherwise too close to tell if one is within that margin. Signs are counted likewise. A percentage is null where the mean size is within the margin. Agreement between methods doesn't show that they're right.", "quantities": [{"quantity": "the mean energy of HX(g) → HX(surface, split or whole), in eV", "methods_and_checks": ["r²SCAN+rVV10, on the lowest structures that a search on learned potentials and DFT's relaxations found. A mean or a change counts from the starting surface. RPBE, rev-vdW-DF2 and HSE06 are single points on the r²SCAN+rVV10 structures and lattice, and of those only rev-vdW-DF2 has dispersion. The cell keeps the untreated lattice, so a modified layer can be strained. Energies have no zero-point, thermal or spin–orbit terms, and none is a barrier. Against measurements, r²SCAN+rVV10 overbound atoms on metals by a mean 12% of their bonds (28% for halogens), where RPBE erred by 5%, and its shifts of levels were off by 38%. Both missed our marks. No binding energy was checked on a semiconductor."], "members": [{"member": "F", "note": "The added atoms lie on the surface, and break none of its back bonds. Still whole: 3 of the 9 HF.", "r²SCAN+rVV10": -0.92, "RPBE": -0.47, "rev-vdW-DF2": -0.73, "HSE06": -0.7}, {"member": "Cl", "note": "Back bonds broken in the cell: 6. Added atoms that lie beneath a neighbour: 0. Atoms other than H, N, O, S and halogens that lie over 1.2 Å from the starting places that they best match: 3 As (up to 6.5 Å; 3 lifted by over 1.5 Å, and at most 3.2) and 3 Ga (up to 4.8 Å; 3 lifted by over 1.5 Å, and at most 2.5). Still whole: 0 of the 9 HCl. New bonds among the surface's own atoms: 3 As–Ga. A structure with no broken back bond, and no added atom beneath a neighbour, is within 0.01 eV for each added atom, which is too near to rank.", "r²SCAN+rVV10": -1.09, "RPBE": -0.53, "rev-vdW-DF2": -0.89, "HSE06": -0.85}, {"member": "Br", "note": "Back bonds broken in the cell: 6. Added atoms that lie beneath a neighbour: 0. Atoms other than H, N, O, S and halogens that lie over 1.2 Å from the starting places that they best match: 3 As (up to 6.6 Å; 3 lifted by over 1.5 Å, and at most 3.3) and 3 Ga (up to 5.0 Å; 3 lifted by over 1.5 Å, and at most 2.6). Still whole: 0 of the 9 HBr. New bonds among the surface's own atoms: 3 As–Ga.", "r²SCAN+rVV10": -1.23, "RPBE": -0.59, "rev-vdW-DF2": -1.02, "HSE06": -0.95}], "agreement": {"margin": 0.03, "all methods": {"on_each_member's_sign": {"agree": 3, "disagree": 0}, "on_each_pair's_order": {"agree": 3, "disagree": 0}}, "RPBE against r²SCAN+rVV10": {"on_each_member's_sign": {"agree": 3, "disagree": 0}, "on_each_pair's_order": {"agree": 3, "disagree": 0}, "mean_difference": 0.55, "mean_absolute_difference_as_percent_of_the_mean_size": 50.9, "mean_absolute_difference_in_changes_between_members_as_percent_of_their_mean_size": 61.3}, "rev-vdW-DF2 against r²SCAN+rVV10": {"on_each_member's_sign": {"agree": 3, "disagree": 0}, "on_each_pair's_order": {"agree": 3, "disagree": 0}, "mean_difference": 0.2, "mean_absolute_difference_as_percent_of_the_mean_size": 18.5, "mean_absolute_difference_in_changes_between_members_as_percent_of_their_mean_size": 6.5}, "HSE06 against r²SCAN+rVV10": {"on_each_member's_sign": {"agree": 3, "disagree": 0}, "on_each_pair's_order": {"agree": 3, "disagree": 0}, "mean_difference": 0.247, "mean_absolute_difference_as_percent_of_the_mean_size": 22.8, "mean_absolute_difference_in_changes_between_members_as_percent_of_their_mean_size": 19.4}}}, {"quantity": "the rise of the vacuum level over the slab's inside, in eV", "methods_and_checks": [{"for": ["F"], "about": "r²SCAN+rVV10, on the lowest structures that a search on learned potentials and DFT's relaxations found. A mean or a change counts from the starting surface. RPBE, rev-vdW-DF2 and HSE06 are single points on the r²SCAN+rVV10 structures and lattice, and of those only rev-vdW-DF2 has dispersion. The cell keeps the untreated lattice, so a modified layer can be strained. Energies have no zero-point, thermal or spin–orbit terms, and none is a barrier. Against measurements, r²SCAN+rVV10 overbound atoms on metals by a mean 12% of their bonds (28% for halogens), where RPBE erred by 5%, and its shifts of levels were off by 38%. Both missed our marks. No binding energy was checked on a semiconductor."}, {"for": ["Cl", "Br"], "about": "r²SCAN+rVV10, on the lowest structures that a search on learned potentials and DFT's relaxations found. A mean or a change counts from the starting surface. RPBE, rev-vdW-DF2 and HSE06 are single points on the r²SCAN+rVV10 structures and lattice, and of those only rev-vdW-DF2 has dispersion. The cell keeps the untreated lattice, so a modified layer can be strained. Energies have no zero-point, thermal or spin–orbit terms, and none is a barrier. Against measurements, r²SCAN+rVV10 overbound atoms on metals by a mean 12% of their bonds (28% for halogens), where RPBE erred by 5%, and its shifts of levels were off by 38%. Both missed our marks. No binding energy was checked on a semiconductor. A rebuilt layer's shift of levels depends on the structure that its search ended in, which all the methods share. In 76 such layers a second search moved it by a mean 22% (0.24 eV) in r²SCAN+rVV10, and by up to 2 eV, with a change of sign. It moved 78 plain overlayers' shifts by a mean 4%, and seven of those by 0.05 to 0.5 eV."}], "members": [{"member": "F", "r²SCAN+rVV10": 1.51, "RPBE": 1.55, "rev-vdW-DF2": 1.56, "HSE06": 1.6}, {"member": "Cl", "r²SCAN+rVV10": -0.47, "RPBE": -0.32, "rev-vdW-DF2": -0.34, "HSE06": -0.42}, {"member": "Br", "r²SCAN+rVV10": -0.44, "RPBE": -0.31, "rev-vdW-DF2": -0.33, "HSE06": -0.39}], "agreement": {"margin": 0.03, "all methods": {"on_each_member's_sign": {"agree": 3, "disagree": 0}, "on_each_pair's_order": {"agree": 2, "disagree": 0, "too_close_to_tell": 1}}, "RPBE against r²SCAN+rVV10": {"on_each_member's_sign": {"agree": 3, "disagree": 0}, "on_each_pair's_order": {"agree": 2, "disagree": 0, "too_close_to_tell": 1}, "mean_difference": 0.107, "mean_absolute_difference_as_percent_of_the_mean_size": 13.2, "mean_absolute_difference_in_changes_between_members_as_percent_of_their_mean_size": 5.6}, "rev-vdW-DF2 against r²SCAN+rVV10": {"on_each_member's_sign": {"agree": 3, "disagree": 0}, "on_each_pair's_order": {"agree": 2, "disagree": 0, "too_close_to_tell": 1}, "mean_difference": 0.0967, "mean_absolute_difference_as_percent_of_the_mean_size": 12.0, "mean_absolute_difference_in_changes_between_members_as_percent_of_their_mean_size": 4.0}, "HSE06 against r²SCAN+rVV10": {"on_each_member's_sign": {"agree": 3, "disagree": 0}, "on_each_pair's_order": {"agree": 2, "disagree": 0, "too_close_to_tell": 1}, "mean_difference": 0.0633, "mean_absolute_difference_as_percent_of_the_mean_size": 7.9, "mean_absolute_difference_in_changes_between_members_as_percent_of_their_mean_size": 2.0}}}, {"quantity": "the energy to take off GaX(g), in eV", "methods_and_checks": ["r²SCAN+rVV10. Each value is one local removal from the lowest structure that a search found, with ligands from within 5 Å. What stays behind was only relaxed, so a value is an upper bound, and can jump by several eV between members with the atom that was within reach and how well its hole heals. All the methods share those structures, so their agreement doesn't make such a jump a trend in etching. None has been checked against a measurement. RPBE, rev-vdW-DF2 and HSE06 are single points on the r²SCAN+rVV10 structures and lattice, and of those only rev-vdW-DF2 has dispersion. The cell keeps the untreated lattice, so a modified layer can be strained. Energies have no zero-point, thermal or spin–orbit terms, and none is a barrier."], "members": [{"member": "F", "note": "Bonds cut: 3 As–Ga. It had 1 of its 1 ligand already.", "r²SCAN+rVV10": 3.17, "RPBE": 1.93, "rev-vdW-DF2": 2.32, "HSE06": 2.83}, {"member": "Cl", "note": "Bonds cut: 3 As–Ga. It had 1 of its 1 ligand already.", "r²SCAN+rVV10": 2.43, "RPBE": 0.98, "rev-vdW-DF2": 1.69, "HSE06": 1.91}, {"member": "Br", "note": "Bonds cut: 3 As–Ga. It had 1 of its 1 ligand already.", "r²SCAN+rVV10": 2.4, "RPBE": 0.83, "rev-vdW-DF2": 1.64, "HSE06": 1.82}], "agreement": {"margin": 0.03, "all methods": {"on_each_member's_sign": {"agree": 3, "disagree": 0}, "on_each_pair's_order": {"agree": 2, "disagree": 0, "too_close_to_tell": 1}}, "RPBE against r²SCAN+rVV10": {"on_each_member's_sign": {"agree": 3, "disagree": 0}, "on_each_pair's_order": {"agree": 2, "disagree": 0, "too_close_to_tell": 1}, "mean_difference": -1.42, "mean_absolute_difference_as_percent_of_the_mean_size": 53.2, "mean_absolute_difference_in_changes_between_members_as_percent_of_their_mean_size": 42.9}, "rev-vdW-DF2 against r²SCAN+rVV10": {"on_each_member's_sign": {"agree": 3, "disagree": 0}, "on_each_pair's_order": {"agree": 2, "disagree": 0, "too_close_to_tell": 1}, "mean_difference": -0.783, "mean_absolute_difference_as_percent_of_the_mean_size": 29.4, "mean_absolute_difference_in_changes_between_members_as_percent_of_their_mean_size": 14.3}, "HSE06 against r²SCAN+rVV10": {"on_each_member's_sign": {"agree": 3, "disagree": 0}, "on_each_pair's_order": {"agree": 2, "disagree": 0, "too_close_to_tell": 1}, "mean_difference": -0.48, "mean_absolute_difference_as_percent_of_the_mean_size": 18.0, "mean_absolute_difference_in_changes_between_members_as_percent_of_their_mean_size": 31.2}}}, {"quantity": "the energy to take off GaX₃(g), in eV", "methods_and_checks": ["r²SCAN+rVV10. Each value is one local removal from the lowest structure that a search found, with ligands from within 5 Å. What stays behind was only relaxed, so a value is an upper bound, and can jump by several eV between members with the atom that was within reach and how well its hole heals. All the methods share those structures, so their agreement doesn't make such a jump a trend in etching. None has been checked against a measurement. RPBE, rev-vdW-DF2 and HSE06 are single points on the r²SCAN+rVV10 structures and lattice, and of those only rev-vdW-DF2 has dispersion. The cell keeps the untreated lattice, so a modified layer can be strained. Energies have no zero-point, thermal or spin–orbit terms, and none is a barrier."], "members": [{"member": "F", "note": "Bonds cut: 2 F–H and 3 As–Ga. It had 1 of its 3 ligands, and took 2 from other atoms.", "r²SCAN+rVV10": 2.83, "RPBE": 1.79, "rev-vdW-DF2": 2.42, "HSE06": 2.45}, {"member": "Cl", "note": "Bonds cut: 2 Ga–Cl and 3 As–Ga. It had 1 of its 3 ligands, and took 2 from other atoms.", "r²SCAN+rVV10": 2.93, "RPBE": 0.75, "rev-vdW-DF2": 2.27, "HSE06": 2.02}, {"member": "Br", "note": "Bonds cut: 2 Ga–Br and 3 As–Ga. It had 1 of its 3 ligands, and took 2 from other atoms. With the rest in its lowest known form it would be 2.06 eV in r²SCAN+rVV10.", "r²SCAN+rVV10": 2.77, "RPBE": 0.34, "rev-vdW-DF2": 2.09, "HSE06": 1.77}], "agreement": {"margin": 0.03, "all methods": {"on_each_member's_sign": {"agree": 3, "disagree": 0}, "on_each_pair's_order": {"agree": 2, "disagree": 1}}, "RPBE against r²SCAN+rVV10": {"on_each_member's_sign": {"agree": 3, "disagree": 0}, "on_each_pair's_order": {"agree": 2, "disagree": 1}, "mean_difference": -1.88, "mean_absolute_difference_as_percent_of_the_mean_size": 66.2, "mean_absolute_difference_in_changes_between_members_as_percent_of_their_mean_size": 868.7}, "rev-vdW-DF2 against r²SCAN+rVV10": {"on_each_member's_sign": {"agree": 3, "disagree": 0}, "on_each_pair's_order": {"agree": 2, "disagree": 1}, "mean_difference": -0.583, "mean_absolute_difference_as_percent_of_the_mean_size": 20.5, "mean_absolute_difference_in_changes_between_members_as_percent_of_their_mean_size": 168.7}, "HSE06 against r²SCAN+rVV10": {"on_each_member's_sign": {"agree": 3, "disagree": 0}, "on_each_pair's_order": {"agree": 2, "disagree": 1}, "mean_difference": -0.763, "mean_absolute_difference_as_percent_of_the_mean_size": 26.8, "mean_absolute_difference_in_changes_between_members_as_percent_of_their_mean_size": 387.5}}}, {"quantity": "the energy to take off AsX₃(g), in eV", "methods_and_checks": ["r²SCAN+rVV10. Each value is one local removal from the lowest structure that a search found, with ligands from within 5 Å. What stays behind was only relaxed, so a value is an upper bound, and can jump by several eV between members with the atom that was within reach and how well its hole heals. All the methods share those structures, so their agreement doesn't make such a jump a trend in etching. None has been checked against a measurement. RPBE, rev-vdW-DF2 and HSE06 are single points on the r²SCAN+rVV10 structures and lattice, and of those only rev-vdW-DF2 has dispersion. The cell keeps the untreated lattice, so a modified layer can be strained. Energies have no zero-point, thermal or spin–orbit terms, and none is a barrier."], "members": [{"member": "Cl", "note": "Bonds cut: 3 Ga–Cl, 2 As–Ga and 2 As–H. It had none of its 3 ligands, and took 3 from other atoms.", "r²SCAN+rVV10": 4.4, "RPBE": 2.3, "rev-vdW-DF2": 3.3, "HSE06": 3.62}, {"member": "Br", "note": "Bonds cut: 2 As–Ga, 2 As–H and 3 Ga–Br. It had none of its 3 ligands, and took 3 from other atoms.", "r²SCAN+rVV10": 4.4, "RPBE": 2.05, "rev-vdW-DF2": 3.35, "HSE06": 3.54}], "agreement": {"margin": 0.03, "all methods": {"on_each_member's_sign": {"agree": 2, "disagree": 0}, "on_each_pair's_order": {"agree": 0, "disagree": 1}}, "RPBE against r²SCAN+rVV10": {"on_each_member's_sign": {"agree": 2, "disagree": 0}, "on_each_pair's_order": {"agree": 0, "disagree": 0, "too_close_to_tell": 1}, "mean_difference": -2.23, "mean_absolute_difference_as_percent_of_the_mean_size": 50.6, "mean_absolute_difference_in_changes_between_members_as_percent_of_their_mean_size": null}, "rev-vdW-DF2 against r²SCAN+rVV10": {"on_each_member's_sign": {"agree": 2, "disagree": 0}, "on_each_pair's_order": {"agree": 0, "disagree": 0, "too_close_to_tell": 1}, "mean_difference": -1.08, "mean_absolute_difference_as_percent_of_the_mean_size": 24.4, "mean_absolute_difference_in_changes_between_members_as_percent_of_their_mean_size": null}, "HSE06 against r²SCAN+rVV10": {"on_each_member's_sign": {"agree": 2, "disagree": 0}, "on_each_pair's_order": {"agree": 0, "disagree": 0, "too_close_to_tell": 1}, "mean_difference": -0.82, "mean_absolute_difference_as_percent_of_the_mean_size": 18.6, "mean_absolute_difference_in_changes_between_members_as_percent_of_their_mean_size": null}}}]}